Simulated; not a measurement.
{"formula": "Bi3ScO6", "space_group": "P2_1/c", "property": "Bader charges", "method": {"name": "r²SCAN, with Bader's analysis of the density", "program": "our DFT code", "known_error": "In our tests on over 100 crystals, our DFT code's and VASP's mean charges of an element differed by 0.01 e in the median, and by about 0.3 e at most, in perchlorates, where our DFT code's match a calculation with all the electrons."}, "notes": ["A Bader charge is not an oxidation state: in a salt it's usually smaller, and in an alloy it also counts how the atoms share the space.", "Our own script averages the atoms' charges, and gives any maximum of the density on a bond between two like atoms of a non-metal or metalloid to those atoms.", "The values leave out spin–orbit coupling.", "The remaining notes are on the crystal's structure and ground state.", "With spin–orbit coupling a gap in r²SCAN is usually too narrow, so it needn't be nearer the real one than the gap without."], "caution": "The crystal's structure or ground state is in some doubt; see the notes after the results.", "values": {"mean_charges_e": {"Bi": 1.89, "Sc": 2.11, "O": -1.3}, "mean_basin_volumes_Å3": {"Bi": 17.9, "Sc": 8.5, "O": 14.0}}, "structure": {"cell": {"a": 5.677, "b": 6.205, "c": 10, "beta": 123.83}, "sites": [["Bi", "2a", 0, 0, 0], ["Bi", "4e", 0.2321, 0.0329, 0.7446], ["Sc", "2d", 0.5, 0, 0.5], ["O", "4e", 0.1209, 0.1641, 0.4425], ["O", "4e", 0.2793, 0.6994, 0.4275], ["O", "4e", 0.4105, 0.0567, 0.2653]], "relaxed_in": "r²SCAN", "starting_structure": "a calculated one from the Alexandria database"}, "ground_state": {"method": "r²SCAN", "program": "our DFT code", "energy_above_hull_meV_per_atom": 72, "magnetic_order": "none"}, "notes_on_the_results": {"notes": ["The remaining notes are on the crystal's structure and ground state.", "Another structure of this formula, one from Alexandria in space group R-3, lies 13 meV per atom below the crystal.", "Without spin–orbit coupling, a wide gap in r²SCAN of an oxide of Bi is typically within about 10% of the measured edge of absorption."]}, "run_times": {"this_property": ["Our DFT code, r²SCAN single point with Bader charges (20 atoms, 140 k-points): 13 s on 16 vCPUs (AMD EPYC)."]}}